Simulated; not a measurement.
{"formula": "CaMn2As2", "space_group": "P-3m1", "property": "altermagnetism and spin splitting", "method": {"name": "r²SCAN", "program": "dft", "known_error": "Its classing of a given order agreed with a second analysis for all 137 antiferromagnets in our tests, so it is as sure as the calculated order and structure."}, "notes": ["These values belong to the calculated collinear order, which may well not be the real one, and another order would have others.", "In the calculated order, spins are opposed in all of the Mn–Mn pairs at 2.96 Å and in none at 4.22 Å. The real crystal's pattern can be another.", "The remaining notes are on the crystal's structure and ground state.", "A non-collinear magnetic order, of which none was calculated, may be lower.", "r²SCAN can choose the wrong magnetic order, or give one to a crystal that really has none."], "caution": "The crystal's structure or ground state is in some doubt; see the notes after the results.", "structure": {"cell": {"a": 4.225, "c": 6.968}, "sites": [["Ca", "1a", 0, 0, 0], ["Mn", "2d", "1/3", "2/3", 0.3797], ["As", "2d", "1/3", "2/3", 0.7414]], "relaxed_in": "r²SCAN", "starting_structure": "a calculated one from the Materials Project"}, "values": {"is_altermagnet": false, "largest_spin_moment_within_a_sphere_μB": 4.05}, "ground_state": {"method": "r²SCAN", "program": "dft", "energy_above_hull_meV_per_atom": 0, "magnetic_order": "antiferromagnetic"}, "notes_on_the_results": {"notes": ["It isn't an altermagnet, since an inversion takes one spin's atoms to the other's, which makes the two spins' bands the same at every k-point. None of the orders that were searched is one.", "The remaining notes are on the crystal's structure and ground state.", "Learned potentials relaxed some other structures of this formula and put them higher, and DFT didn't calculate them, so one may still be lower.", "In rougher runs, whose k-points may differ, another magnetic order has nearly the lowest one's energy, and a gap in r²SCAN that is about 0.6 eV wider.", "Without a U, the gap in r²SCAN of a compound with moments on an open d shell can be several times too narrow."]}}